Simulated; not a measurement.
{"formula": "Ba2Pd5Ge4", "space_group": "Fmmm", "property": "Bader charges", "method": {"name": "r²SCAN, with Bader's analysis of the density", "program": "our DFT code", "known_error": "In our tests on over 100 crystals, our DFT code's and VASP's mean charges of an element differed by 0.01 e in the median, and by about 0.3 e at most, in perchlorates, where our DFT code's match a calculation with all the electrons."}, "notes": ["Sites are numbered by element in the order of the structure's list, and are given only where an element's atoms differ by 0.05 e or more.", "A Bader charge is not an oxidation state: in a salt it's usually smaller, and in an alloy it also counts how the atoms share the space.", "Our own script averages the atoms' charges, and gives any maximum of the density on a bond between two like atoms of a non-metal or metalloid to those atoms.", "Electrons between the atoms, as in an electride, count as an atom's unless the density has a maximum there."], "values": {"mean_charges_e": {"Ba": 1.33, "Pd": -0.56, "Ge": 0.04}, "charges_of_unlike_sites_e": {"Pd1": -0.58, "Pd2": -0.53, "Pd3": -0.58}, "mean_basin_volumes_Å3": {"Ba": 26.7, "Pd": 21.3, "Ge": 18.9}}, "structure": {"cell": {"a": 6.113, "b": 11.022, "c": 13.973}, "sites": [["Ba", "8i", 0, 0, 0.3599], ["Pd", "4a", 0, 0, 0], ["Pd", "8e", 0.25, 0.25, 0], ["Pd", "8f", 0.25, 0.25, 0.25], ["Ge", "16m", 0, 0.1615, 0.1265]], "relaxed_in": "r²SCAN", "starting_structure": "a calculated one from the Alexandria database"}, "ground_state": {"method": "r²SCAN", "program": "our DFT code", "energy_above_hull_meV_per_atom": 54, "magnetic_order": "none"}, "notes_on_the_results": {"notes": ["The remaining notes are on the crystal's structure and ground state.", "The crystal lies 54 meV per atom above another structure of this formula, a measured one (COD 7029960) in space group Cmce."]}, "run_times": {"this_property": ["Our DFT code, r²SCAN single point with Bader charges (11 atoms, 8×8×8 k-mesh): 27 s on 16 vCPUs (Intel Xeon)."]}}